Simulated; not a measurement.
{"formula": "Ba2GaNbO6", "space_group": "Fm-3m", "property": "point defect", "of": {"defect": "O vacancy"}, "method": {"name": "DD-RSH-CAM supercell at one k-point, with the atoms held where r²SCAN left them after a search in PBEsol, and corrected for its size", "program": "VASP 6.6.1, with our DFT code for the band gap and the permittivities, and pydefect 0.10.1 for the correction", "known_error": "Seven anion vacancies' levels were 0.2 eV from measured ones on average."}, "notes": ["Each charge's spin was chosen at a k-point that splits degenerate levels, and in PBEsol unless another came close there, so a higher one may be the true one.", "The remaining notes are on the crystal's structure and ground state.", "In a wide-gap oxide of Ti, V, Nb, Ta, Mo or W, the gap in r²SCAN is typically 0 to 15% below the measured edge of absorption, by our tests."], "caution": "Some of these results are doubtful; see the notes after them.", "values": {"host_band_gap_eV": 5.83, "stable_charges": [2, 1, 0, -1, -2], "transition_levels": [{"charges": "+2/+1", "above_valence_band_eV": 3.98, "below_conduction_band_eV": 1.86}, {"charges": "+1/0", "above_valence_band_eV": 4.17, "below_conduction_band_eV": 1.67}, {"charges": "0/-1", "above_valence_band_eV": 4.5, "below_conduction_band_eV": 1.34}, {"charges": "-1/-2", "above_valence_band_eV": 4.99, "below_conduction_band_eV": 0.84}]}, "structure": {"cell": {"a": 8.064}, "sites": [["Ba", "8c", 0.25, 0.25, 0.25], ["Ga", "4a", 0, 0, 0], ["Nb", "4b", 0.5, 0.5, 0.5], ["O", "24e", 0.2516, 0, 0]], "relaxed_in": "r²SCAN", "starting_structure": "a calculated one from the Alexandria database"}, "ground_state": {"method": "r²SCAN", "program": "our DFT code", "energy_above_hull_meV_per_atom": 0, "magnetic_order": "none"}, "notes_on_the_results": {"notes": ["Charges from +2 to −2 were calculated, in a supercell of 60 atoms whose images lie 9.9 Å apart. There, at one mean-value k-point, away from Γ, VASP relaxed 13 defect structures with PBEsol, and then, with r²SCAN, the best at each charge that the defect held. A relaxation stops, often at its first step in the second functional, once it is predicted to gain under 4 meV more in the first or 8 meV in the second, and that gain is counted. One that runs out of steps may have up to 50 meV left. The size correction (after Kumagai and Oba) uses a static permittivity of 33.", "VASP then ran DD-RSH-CAM on five of the defect's structures and on the perfect cell, with the atoms held. Those are the states that were stable in r²SCAN or might become so, and the hybrid hasn't tested any other charge. The valence-band top is the perfect cell's highest level, moved by r²SCAN's step from its k-point to the true top, and the gap of 5.8 eV is DD-RSH-CAM's by our DFT code. DD-RSH-CAM's share of exact exchange falls from 100% at short range to 21% at long range, which is the inverse of the crystal's electronic permittivity, and is half way between at 0.3 Å. Where a band edge is made of d levels whose shell isn't full, DD-RSH-CAM's gap can be far too wide: by 1 to 3 eV in the monoxides from MnO to NiO (Liu et al., 2020, J. Phys.: Condens. Matter 32, 015502). In our tests it is 0.7 eV too wide in TiO₂, whose shell is empty, and in LiCoO₂, whose cobalt has no moment, it is 6.5 eV where HSE06 gives 4.2.", "As the Fermi level rises through the gap, the defect's charge goes from +2 to +1, then 0, then −1, then −2. (+2/+1) lies 3.98 eV above the valence-band top and 1.86 eV below the conduction-band bottom. (+1/0) lies 4.17 eV above the valence-band top and 1.67 eV below the conduction-band bottom. (0/−1) lies 4.50 eV above the valence-band top and 1.34 eV below the conduction-band bottom. (−1/−2) lies 4.99 eV above the valence-band top and 0.84 eV below the conduction-band bottom.", "Counting from the valence-band top, the study from r²SCAN's energies, in HSE06's gap of 4.8 eV, has (+2/+1) at 3.28 eV; (+1/0) at 3.45 eV; (0/−1) at 4.13 eV; (−1/−2) at 4.44 eV. That puts (+2/+1) 1.53 eV, (+1/0) 1.36 eV, (0/−1) 0.68 eV and (−1/−2) 0.37 eV below HSE06's conduction-band bottom.", "At a charge of +2, its nearest Nb (at first 2.00 Å away) moves about 0.25 Å outwards, and its nearest Ga (at first 2.03 Å away) moves about 0.2 Å outwards. At a charge of +1, with one unpaired electron and 42% of the atoms' spin on one Nb and one Ga, its nearest Nb (at first 2.00 Å away) moves about 0.15 Å outwards, and its nearest Ga (at first 2.03 Å away) moves about 0.1 Å outwards. At a charge of 0, its nearest Nb (at first 2.00 Å away) moves about 0.1 Å outwards, and its nearest Ga (at first 2.03 Å away) moves about 0.45 Å inwards. At a charge of −1, with one unpaired electron and 80% of the atoms' spin on one Nb, its nearest Nb (at first 2.00 Å away) moves by under 0.05 Å on average, and its nearest Ga (at first 2.03 Å away) moves about 0.5 Å inwards. At a charge of −2, with two unpaired electrons and 86% of the atoms' spin on one Nb, its nearest Nb (at first 2.00 Å away) moves about 0.15 Å inwards, and its nearest Ga (at first 2.03 Å away) moves about 0.6 Å inwards.", "At a charge of −2, DD-RSH-CAM leaves a force of 0.7 eV/Å, net of any in the perfect cell, on an atom, so that state might gain up to some tenths of an eV by relaxing.", "The charge +1 is stable by only 0.09 eV, which is within this method's error, so it may not be stable at all. In the study in r²SCAN, the last electron at a charge of −1 and −2 is bound hardly more deeply, if at all, than one that traps itself in the perfect crystal, which gains 0.55 eV with its self-interaction avoided. So it may belong or pass to the host, and those charges may not be stable."]}, "run_times": {"this_property": ["Our DFT code, r²SCAN DFPT permittivity and Born charges with their ground state (10 atoms, 4×4×4 k-mesh, further k-points of its own for the field's response): 11 s on 4 vCPUs (AMD EPYC).", "Our DFT code, RPA@r²SCAN dielectric matrix at one q-point with its ground state (10 atoms, 4 k-points, 1,177 empty bands, 150 eV screening cutoff): 5 s on 16 vCPUs (AMD EPYC).", "Our DFT code, DD-RSH-CAM single point (10 atoms, 4×4×4 k-mesh): 13 s on 16 vCPUs (Intel Xeon).", "Our DFT code, DD-RSH-CAM's screened stand-in single point with band energies (10 atoms, 4×4×4 k-mesh, bands at 1 k-point): 14 s on 16 vCPUs (AMD EPYC).", "Our DFT code, r²SCAN single point (10 atoms, 4×4×4 k-mesh): 5 s on 4 vCPUs (Intel Xeon).", "Our DFT code, HSE06 single point with band energies (10 atoms, 4×4×4 k-mesh, bands at 1 k-point): 11 s on 16 vCPUs (AMD EPYC).", "Our DFT code, r²SCAN single point with band energies (10 atoms, 5×5×5 k-mesh, bands at 4 k-points): 5 s on 4 vCPUs (Intel Xeon).", "Our DFT code, r²SCAN DFPT Γ-point phonons, permittivity and Born charges with their ground state (10 atoms, 4×4×4 k-mesh, further k-points of its own for the field's response): 54 s on 4 vCPUs (Intel Xeon).", "pydefect, finite-size charge corrections, 18 runs: 2 to 6 s each on 4 vCPUs (AMD EPYC), summing to 54 s.", "Its runs, timed or not, include those on the perfect crystal, and the semilocal search for the defect's structures."]}}